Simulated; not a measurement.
{"material": "amorphous SiO₂/largely crystalline HfO₂ with an oxide layer of 50% Al and 50% Dy, at 3.6×10¹⁴ cations/cm²", "family": "thinner and thicker dipole layers between amorphous silica and largely crystalline hafnia", "design": {"dopant": "Al", "codopant": "Dy", "share": 50, "cations": 4}, "added_cations_1e14_per_cm2": {"Al": 1.81, "Dy": 1.81}, "method": "Learned potentials made this structure. NEP89 quenched the two films, and PET-MAD relaxed them, and then, with every mass set to 25 u, melted the middle of the stack at 5000 K, held it at 3200 K for 4.5 ps, cooled it to 1400 K in 9 ps and then to 100 K, and relaxed it. r²SCAN in our DFT code at 500 eV (PAW, Γ point, dipole correction) then relaxed it for up to 12 steps, towards 0.12 eV/Å. Atoms tagged 0 stayed where the potentials put them, and those tagged 2 moved as one body. The undoped stacks' and crystalline oxides' values were calculated beforehand in our DFT code, with the same PAW files. A threshold shift is the vacuum step of a blank, which is the same stack with a layer of HfO₂, less this stack's. The learned potential is poor for open 4f shells, so it melted Y in place of Dy, and only the DFT relaxation tells the two apart. There Dy is trivalent, with its 4f electrons held in the core, so their levels are left out of the gap. The blank's layer has as many cations as this one. What HSE06 adds to the blank is taken from a blank with eight. No cell was tested for whether bonds still join the silica to the hafnia.", "check_against_measurements": "At this dose the method failed its check. With La, Al and Y, mean shifts from the blank were 0.165 V off, where predicting no shift gives 0.166, though the three came out in the measured order. From the stack with no layer, which wasn't the check's zero, they were 0.05 V off. The measured values were interpolated or scaled from other doses, and the other elements and quantities are unchecked at this one. Measured with Al alone, in other stacks: +40 mV for each 10¹⁴/cm² (Suarez-Segovia et al., IEEE Electron Device Letters), and +0.12 V for 0.56 nm of its oxide (Zheng et al., IEEE Transactions on Electron Devices, 2022). Measured with Dy alone, in other stacks: about −0.25 V from a 1 nm cap, of which an unknown share reached the interface (Van Elshocht et al., Journal of Vacuum Science and Technology B 27, 209, 2009).", "limits": "There is no silicon channel, gate metal or fixed charge, and the layer was put at the interface by hand. The potentials have no explicit long-range electrostatics. PET-MAD's energies favour large dipoles more than r²SCAN's do, so it probably exaggerates differences between layers. The slab's free faces can set its gap. The melt's height is fixed by an assumed volume for each oxide, which the added thickness mostly repeats.", "note": "This is one small glass. Its step scatters from glass to glass by 0.6 to 1.2 V, depending on the layer, so only the mean of many is a prediction. A state's shares are as our DFT code divides it among the atoms, and another division would give other shares.", "caution": "Some of these results are doubtful; see the notes after them.", "zero_of_the_shifts": "The blank only adds HfO₂ to HfO₂, which should shift nothing, yet its vacuum step lies 0.21 ± 0.05 V from that of the stack with no layer, for an unknown cause. So the zero of these shifts is unsure by about that much, and those from the blank were mostly more negative than the measured ones. This layer's mean shift is negative from the blank and positive from the stack with no layer, so the calculation doesn't show which way it moves a threshold.", "threshold_shift_of_all_cells_V": {"mean": -0.112, "standard_error": 0.088, "cells": 124, "mean_from_the_stack_with_no_layer": 0.103}, "r2SCAN": {"vacuum_step_hafnia_less_silica_eV": -1.771, "slab_gap_eV": 3.995, "highest_filled_state_shares": {"Si": 0.0, "O": 0.95, "Hf": 0.03, "Dy": 0.0, "Al": 0.01}, "lowest_empty_state_shares": {"Si": 0.0, "O": 0.39, "Hf": 0.61, "Dy": 0.0, "Al": 0.0}, "threshold_shift_V": 0.33, "largest_force_left_eV_per_angstrom": 0.104, "dopants": {"Al": {"effective_coordination_number": 4.03, "oxygen_bond_angstrom": 1.79, "share_of_its_oxygens_on_Si": 0.62, "share_of_its_oxygens_on_Hf": 0.5}, "Dy": {"effective_coordination_number": 4.67, "oxygen_bond_angstrom": 2.224, "share_of_its_oxygens_on_Si": 0.25, "share_of_its_oxygens_on_Hf": 0.75}}, "Si_O_Si_bridges": 43, "oxygens_on_one_Si": 10, "O_O_bonds": 0}, "structure_from_the_learned_potentials": {"cell_angstrom": [10.5, 10.5, 28.0], "elements": "Si Si Si O O Si O Si O O O O O Si O Si O Si O O O Si O O Si O O O O O Si Si Si O Si Si O Si O O O O Si O Si O O O O O Si Si O O O Si Si O O O Si O O Si O O O O O O O O O O Hf O Hf Hf Hf O O Hf O O O O O O Hf Hf O Hf Hf O O Hf Hf O O Hf Hf Hf O O O Hf O Hf O Hf Hf O O O O O Hf O O Hf O O O O O O O O O O Hf O O O O O Hf O O Hf O O O Hf O Dy O Al Al O O Dy O O", "tags": "0111111110000101010111011111001000110011111001111100000000010000100101112111222211211221122121221212212121112212111211221111212112112221212222211111111111", "positions_angstrom": [[6.223, 4.49, 6.701], [6.249, 4.229, 9.824], [8.576, 2.427, 10.521], [4.573, 3.365, 13.053], [4.262, 5.855, 15.082], [9.776, 7.268, 11.813], [0.159, 5.899, 11.663], [2.688, 9.702, 14.471], [9.195, 7.379, 13.302], [4.187, 0.811, 6.051], [7.568, 8.087, 6.153], [6.368, 3.982, 8.229], [7.666, 4.291, 5.954], [6.33, 8.648, 12.565], [9.73, 7.758, 7.634], [1.509, 5.552, 10.81], [4.166, 2.169, 8.245], [7.654, 0.542, 12.265], [9.373, 4.705, 7.888], [8.966, 1.454, 11.812], [2.726, 8.033, 14.412], [3.755, 10.224, 11.759], [4.89, 8.663, 6.506], [2.764, 0.012, 13.041], [2.794, 6.6, 15.172], [6.865, 5.686, 10.01], [8.67, 7.341, 10.57], [6.953, 0.294, 10.833], [3.679, 10.112, 8.344], [10.27, 10.38, 7.361], [7.529, 0.234, 9.309], [9.988, 9.17, 8.375], [6.169, 7.696, 6.962], [6.127, 0.39, 8.526], [7.129, 7.249, 9.989], [4.187, 4.482, 11.944], [9.416, 6.224, 5.604], [9.2, 7.764, 6.099], [9.759, 3.45, 10.292], [2.575, 4.709, 11.687], [5.042, 9.617, 12.573], [0.334, 8.494, 11.477], [1.567, 8.453, 10.401], [8.571, 9.499, 9.052], [10.389, 3.931, 8.9], [6.251, 7.961, 11.133], [8.463, 1.547, 9.159], [7.169, 3.191, 10.711], [2.131, 6.952, 10.282], [7.733, 9.494, 12.759], [9.216, 4.729, 6.258], [3.746, 9.859, 6.724], [6.428, 7.874, 8.585], [5.076, 3.48, 6.096], [2.205, 9.547, 6.184], [0.645, 10.102, 6.028], [0.906, 2.618, 6.359], [0.977, 9.071, 8.995], [0.717, 1.18, 5.556], [4.775, 4.113, 10.445], [3.995, 2.358, 6.625], [5.842, 6.102, 6.663], [2.51, 2.918, 6.233], [4.596, 0.791, 9.007], [4.292, 0.812, 10.63], [0.59, 2.769, 7.979], [10.373, 3.712, 5.682], [2.866, 9.254, 10.86], [10.183, 8.895, 5.333], [6.188, 6.057, 17.086], [7.196, 1.337, 13.564], [4.882, 5.869, 12.423], [9.687, 4.761, 20.845], [6.205, 0.998, 16.903], [7.771, 4.761, 16.414], [4.023, 10.104, 15.299], [0.938, 0.626, 21.138], [6.187, 8.534, 22.235], [2.683, 3.288, 22.237], [6.187, 10.008, 20.846], [5.8, 3.596, 16.707], [9.594, 2.168, 18.579], [6.187, 2.035, 20.652], [2.693, 1.146, 17.084], [9.782, 5.045, 16.995], [4.435, 1.991, 22.61], [0.937, 1.996, 22.61], [4.493, 1.008, 18.978], [6.163, 2.388, 18.465], [9.687, 3.29, 22.237], [2.688, 10.011, 20.851], [9.617, 6.859, 18.068], [6.184, 3.286, 22.237], [0.9, 6.121, 18.99], [0.937, 7.244, 22.611], [9.69, 8.538, 22.239], [4.417, 10.399, 17.201], [2.687, 2.038, 20.652], [8.23, 8.463, 18.375], [4.437, 0.624, 21.137], [4.435, 5.872, 21.13], [7.739, 10.06, 17.298], [6.19, 7.284, 20.648], [4.377, 6.419, 18.939], [7.933, 1.991, 22.608], [1.128, 10.255, 17.285], [7.981, 6.029, 19.003], [2.682, 2.477, 18.538], [7.938, 7.241, 22.604], [0.936, 5.877, 21.134], [6.436, 7.33, 18.566], [0.933, 4.438, 22.664], [7.974, 3.355, 18.254], [0.765, 3.198, 18.177], [4.461, 3.598, 18.828], [4.436, 4.432, 22.658], [0.937, 4.18, 16.193], [2.898, 6.664, 16.839], [9.693, 2.04, 20.653], [2.688, 8.536, 22.237], [1.552, 5.628, 14.928], [8.336, 9.558, 15.454], [5.872, 9.004, 17.58], [7.871, 0.852, 18.992], [7.935, 4.434, 22.659], [8.495, 6.875, 16.129], [9.689, 10.011, 20.85], [6.484, 7.665, 13.897], [0.916, 0.817, 19.043], [6.186, 4.758, 20.845], [2.379, 7.434, 18.581], [9.665, 0.724, 17.054], [4.438, 7.239, 22.604], [2.686, 7.288, 20.65], [9.698, 7.29, 20.651], [2.91, 9.264, 17.994], [7.936, 5.873, 21.132], [0.555, 8.358, 17.785], [2.684, 4.76, 20.848], [7.937, 0.622, 21.137], [4.439, 9.681, 22.662], [7.936, 9.683, 22.663], [0.939, 9.686, 22.667], [4.425, 5.044, 17.295], [1.111, 4.835, 9.416], [9.354, 1.382, 14.839], [0.456, 2.694, 15.127], [8.28, 7.91, 14.697], [5.628, 6.051, 13.959], [2.818, 3.873, 16.912], [8.175, 2.965, 15.536], [6.003, 2.831, 14.559], [6.818, 4.934, 14.568], [1.305, 10.09, 15.26]]}, "structure_after_r2SCAN": {"cell_angstrom": [10.5, 10.5, 28.0], "elements": "Si Si Si O O Si O Si O O O O O Si O Si O Si O O O Si O O Si O O O O O Si Si Si O Si Si O Si O O O O Si O Si O O O O O Si Si O O O Si Si O O O Si O O Si O O O O O O O O O O Hf O Hf Hf Hf O O Hf O O O O O O Hf Hf O Hf Hf O O Hf Hf O O Hf Hf Hf O O O Hf O Hf O Hf Hf O O O O O Hf O O Hf O O O O O O O O O O Hf O O O O O Hf O O Hf O O O Hf O Dy O Al Al O O Dy O O", "tags": "0111111110000101010111011111001000110011111001111100000000010000100101112111222211211221122121221212212121112212111211221111212112112221212222211111111111", "positions_angstrom": [[6.223, 4.49, 6.701], [6.191, 4.264, 9.815], [8.548, 2.472, 10.515], [4.416, 3.541, 13.035], [3.928, 6.326, 14.827], [9.681, 7.374, 11.81], [0.037, 5.984, 11.646], [2.321, 10.172, 14.236], [9.057, 7.592, 13.266], [4.187, 0.811, 6.051], [7.568, 8.087, 6.153], [6.368, 3.982, 8.229], [7.666, 4.291, 5.954], [6.113, 8.84, 12.469], [9.73, 7.758, 7.634], [1.393, 5.611, 10.807], [4.166, 2.169, 8.245], [7.518, 0.692, 12.269], [9.373, 4.705, 7.888], [8.892, 1.538, 11.863], [2.372, 8.52, 14.137], [3.598, 10.416, 11.679], [4.89, 8.663, 6.506], [2.515, 0.406, 12.788], [2.472, 7.091, 14.886], [6.756, 5.732, 10.071], [8.558, 7.413, 10.596], [6.916, 0.365, 10.815], [3.679, 10.112, 8.344], [10.27, 10.38, 7.361], [7.534, 0.245, 9.301], [9.988, 9.17, 8.375], [6.169, 7.696, 6.962], [6.127, 0.39, 8.526], [7.033, 7.292, 10.012], [4.056, 4.576, 11.857], [9.416, 6.224, 5.604], [9.2, 7.764, 6.099], [9.766, 3.454, 10.3], [2.438, 4.72, 11.644], [4.85, 9.819, 12.541], [0.264, 8.572, 11.456], [1.525, 8.497, 10.418], [8.571, 9.499, 9.052], [10.389, 3.931, 8.9], [6.122, 8.125, 11.06], [8.469, 1.558, 9.178], [7.146, 3.243, 10.688], [2.075, 6.996, 10.336], [7.536, 9.644, 12.794], [9.216, 4.729, 6.258], [3.746, 9.859, 6.724], [6.428, 7.874, 8.585], [5.076, 3.48, 6.096], [2.205, 9.547, 6.184], [0.645, 10.102, 6.028], [0.906, 2.618, 6.359], [0.977, 9.071, 8.995], [0.717, 1.18, 5.556], [4.705, 4.118, 10.405], [3.995, 2.358, 6.625], [5.842, 6.102, 6.663], [2.51, 2.918, 6.233], [4.596, 0.791, 9.007], [4.232, 0.939, 10.583], [0.59, 2.769, 7.979], [10.373, 3.712, 5.682], [2.826, 9.305, 10.85], [10.183, 8.895, 5.333], [5.825, 6.604, 16.802], [7.005, 1.58, 13.475], [4.694, 6.021, 12.228], [9.302, 5.396, 20.546], [5.816, 1.574, 16.565], [7.453, 5.267, 16.239], [3.64, 10.569, 15.078], [0.553, 1.262, 20.839], [5.802, 9.17, 21.936], [2.298, 3.923, 21.938], [5.802, 10.644, 20.547], [5.471, 4.141, 16.522], [9.221, 2.76, 18.261], [5.802, 2.671, 20.353], [2.338, 1.703, 16.79], [9.465, 5.574, 16.72], [4.05, 2.627, 22.311], [0.552, 2.632, 22.311], [4.126, 1.596, 18.69], [5.788, 2.958, 18.205], [9.302, 3.925, 21.938], [2.303, 10.646, 20.553], [9.262, 7.437, 17.786], [5.799, 3.922, 21.938], [0.535, 6.701, 18.71], [0.552, 7.88, 22.312], [9.305, 9.174, 21.94], [4.053, 10.951, 16.936], [2.302, 2.674, 20.353], [7.866, 9.048, 18.105], [4.052, 1.26, 20.838], [4.05, 6.508, 20.832], [7.392, 10.617, 17.01], [5.805, 7.92, 20.349], [4.003, 7.007, 18.647], [7.548, 2.627, 22.31], [0.777, 10.815, 17.023], [7.618, 6.615, 18.709], [2.318, 3.05, 18.237], [7.553, 7.877, 22.305], [0.551, 6.513, 20.836], [6.073, 7.903, 18.256], [0.548, 5.074, 22.365], [7.596, 3.962, 18.074], [0.405, 3.765, 17.883], [4.08, 4.184, 18.585], [4.051, 5.068, 22.359], [0.61, 4.723, 15.888], [2.533, 7.2, 16.545], [9.308, 2.676, 20.355], [2.303, 9.172, 21.938], [1.233, 6.136, 14.6], [8.103, 10.006, 15.272], [5.524, 9.586, 17.309], [7.488, 1.45, 18.681], [7.55, 5.069, 22.361], [8.14, 7.393, 15.959], [9.304, 10.646, 20.552], [6.241, 7.881, 13.788], [0.555, 1.407, 18.755], [5.801, 5.394, 20.546], [2.019, 8.0, 18.279], [9.345, 1.248, 16.804], [4.053, 7.875, 22.305], [2.301, 7.923, 20.351], [9.313, 7.926, 20.352], [2.553, 9.838, 17.761], [7.551, 6.508, 20.834], [0.209, 8.917, 17.483], [2.299, 5.396, 20.55], [7.552, 1.258, 20.838], [4.054, 10.317, 22.363], [7.551, 10.318, 22.364], [0.554, 10.322, 22.368], [4.068, 5.597, 17.039], [1.053, 4.911, 9.391], [9.179, 1.857, 14.585], [0.226, 3.211, 14.839], [8.027, 8.366, 14.472], [5.356, 6.305, 13.779], [2.474, 4.419, 16.63], [7.961, 3.366, 15.463], [5.825, 3.07, 14.548], [6.552, 5.226, 14.405], [0.933, 10.615, 14.981]]}, "notes_on_the_results": {"known_limit": "Where our DFT code holds a lanthanide's 4f shell in the core, it uses pslibrary's PAW files with an added f projector. That projector was set by agreement with VASP, so a repeat in VASP isn't wholly independent. "}, "run_times": ["melt and quench of 2 cells with the learned potential PET-MAD, 64 runs (154 atoms): 1,965 to 4,939 s each on 4 vCPUs (AMD EPYC, Intel Xeon).", "r²SCAN relaxation in our DFT code, 126 runs (154 atoms): 100 to 594 s each on 16 vCPUs (AMD EPYC, Intel Xeon).", "HSE06 single point in our DFT code, 4 runs (154 atoms): 413 to 609 s each on 16 vCPUs (AMD EPYC)."]}